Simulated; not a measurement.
{"film": "amorphous InGaZnO₄ (cooled at 3 K/ps)", "defect": "one H in an oxygen vacancy", "method": "Plane-wave PAW DFT in VASP 6.6.1, with the potentials In_d, Ga_d_GW, Zn, O and H, at 450 eV, in a periodic amorphous cell of about 72 metal atoms, made self-consistent at the one k-point (¼, ¼, ¼). Each run begins with a rough one in PBEsol, which in a charged cell gives a BRMIX warning, as it starts from neutral atoms. Every run is a single point at a structure that r²SCAN relaxed in our DFT code, in a cell that a learned potential had quenched. A defect's structure is a minimum from a search about one site. It needn't be the lowest there, nor its charge the stable one. The cell has one defect for about 100 O, and a uniform background cancels any charge. Its O are matched to the perfect film's by the least movement, which also names any vacant site, and a distance from the defect is from the nearest of that site and its H. r²SCAN and LAK are meta-GGAs, and HSE06 is a screened hybrid. A shift is a core electron's binding energy, as XPS sees it, less its element's mean in the perfect cell. An initial-state shift has no hole, and is that of the depth of r²SCAN's 1s level, for the metals too. A shift with the hole comes from the cost in total energy of taking an electron from one atom's O 1s, In 3d, Ga 2p or Zn 2p shell and out of the cell, while the valence electrons relax, without spin, and the atoms and the other core electrons are held. That cost less the 1s level's depth is set against its mean over eight O, or two atoms of that metal, drawn at random from the perfect cell, and the difference is added to the initial-state shift. A defect's cell is aligned with the perfect one on the levels of the half of the atoms that lie furthest from the defect. The atoms described are any hydroxyl's O, the nearest metal to any H on metal and, where electrons are trapped, the nearby metal or pair of metals whose spheres gain most s electrons in r²SCAN. Beside an H, those must also match the metals that hold the electrons in our DFT code. If that leaves no O or no metal, the most changed one is added, which is that within 4 Å whose 1s level the defect moves most, up or down. In, Ga and Zn count as bonded to O within 2.65, 2.35 and 2.5 Å, and to H within 2.45, 2.2 and 2.25, and H to O within 1.3.", "film's_making": "The film is modelled by 8 cubic, periodic and stoichiometric cells of 168 atoms, with no surface and no hydrogen of their own. A learned potential cooled each from a melt, at 3 K/ps from 1,900 to 700 K, at no pressure. r²SCAN relaxed the cells to zero pressure, though a cube keeps a shear stress of about 1 GPa, and aged them: it put a vacancy (neutral, and +2) or a proton at each O, or a hydride beside each metal atom, relaxed, undid that and relaxed again, and kept any form that was over 0.04 eV lower with no O–O or metal–metal bond. A wider search can still find lower ones. A sputtered or ALD film isn't made so, and its structure may differ.", "known_errors": "An initial-state shift can have the wrong sign beside a defect: in our first 450 or so defects, r²SCAN's hole added 0.4 to 1.0 eV at a hydroxyl, and took 0.3 to 1.0 eV from a metal with trapped electrons, 0.2 ± 0.1 from a hydride's metal and 0.1 ± 0.2 from an O beside a vacancy. Beside a charged defect that was alone, with no free carriers, the shifts would be roughly 0.2 eV higher for each positive charge and lower for each negative one, which can be 100% of them, and that isn't added. The few drawn atoms leave the zero of the shifts with a hole unsure by about 0.04 eV, or 8% of a shift of 0.5 eV. In five defects' cells, a cutoff of 600 eV or four k-points moved r²SCAN's shifts by at most 0.01 eV, or 2% of their mean size. Between gases, such shifts were within about 5% of those of PySCF with all electrons, though each metal had only two or three gases. No larger cell was tried, and no second code has repeated a film.", "lab_check": "Against hydroxyls' measured O 1s shifts in eight crystalline hydroxides and oxyhydroxides, r²SCAN's were 14% (0.16 eV) off on average, mostly too small, which passes our bar of 25%. LAK's and HSE06's were 12% off. In amorphous InGaZnO₄, ZnGa₂O₄ and ZnAl₂O₄, seven separations of O 1s from a metal's line, less the same in that metal's own oxide, were 92% (0.23 eV) off in r²SCAN, which misses that bar, though the sources themselves scatter by 0.1 to 0.3 eV. The shifts of metal–metal bonds in GaSe and InSe had the right sign and were 33% too small, but are too few for a test. No shift at a vacancy or a hydride was checked.", "series": "XPS shifts: single H atoms in oxygen vacancies in amorphous InGaZnO₄ (cooled at 3 K/ps)", "cell": {"name": "cell 3, site 72", "atoms_with_no_defect": "In24 Ga24 Zn24 O96", "side_Å": 12.85, "film's_density_g/cm³": 5.88}, "charge": "−1", "hydrogen_is": "H on metal", "metals_about_the_vacant_site_in_the_perfect_film": "InGaZn2", "atoms_within_4_Å_of_the_defect_or_described_below,_by_their_numbers_in_this_cell,_xyz_in_Å": "the vacant site: -0.28 1.81 -0.49; H 167: 0.00 0.00 0.00; Ga 43: -0.27 3.46 -0.22; In 15: 0.27 0.80 1.56; Zn 51: 0.60 2.21 -2.12; O 118: -2.46 1.46 0.47; In 8: -0.15 -2.20 -1.04; O 149: -1.17 -0.71 -2.05; Zn 69: -2.28 0.44 -1.04; O 125: 0.04 -2.27 1.06; O 107: 0.15 3.05 1.88; O 142: 2.03 0.79 -1.83; O 99: 2.18 1.55 1.01; O 88: -1.50 0.25 2.62; O 97: -1.90 4.36 -0.23; Ga 31: 3.07 0.76 -0.32; O 136: 1.13 4.73 -0.24; O 143: -0.37 1.71 -3.77; O 154: 1.65 -0.26 2.94; O 77: -3.35 2.07 -2.09; In 3: -3.64 3.10 -0.10; In 13: -1.61 -2.25 2.45; O 121: 1.89 -3.02 -0.98; O 130: 3.55 -1.08 -0.10; In 17: -2.15 2.79 -3.62; O 123: 1.39 3.98 -3.10; Zn 71: 2.30 3.24 1.89; In 2: 1.97 -3.00 1.24; Ga 46: -3.11 1.26 2.22", "about_this_form": ["A wider search in r²SCAN has since found a lower form at this site and charge.", "In r²SCAN this form's highest filled level lies over the conduction edge or within 0.3 eV of it, so in a larger cell the band may take its electrons.", "Its H is bonded as at charge +1, and metals nearby trap the two further electrons. Except in Ga-rich films with no In, such forms nearly always lie over their site's form at +1 in HSE06, even with the Fermi level at the conduction edge."], "atoms": [{"line": "O 1s of atom 125", "is": "the most changed O within 4 Å", "neighbours_(and_how_many_O_each_metal_has)": "In at 2.07 Å (5 O), In at 2.11 Å (5 O), In at 2.15 Å (6 O)", "from_the_defect_Å": 2.51, "in_the_perfect_film": "In at 2.16 Å (5 O), In at 2.18 Å (5 O), In at 2.34 Å (6 O), In at 2.40 Å (6 O)", "moved_from_there_Å": 0.67, "initial-state_shift_in_r²SCAN_eV": -0.17, "of_which_the_change_from_the_perfect_film_eV": -0.95, "shift_with_the_hole_eV": {"r²SCAN": -0.46, "LAK": -0.46, "HSE06": -0.44}}, {"line": "In 3d of atom 15", "is": "the nearest metal to an H on metal", "neighbours": "O at 2.13, 2.13, 2.22 and 2.28 Å; H at 1.77 Å; nearest metal Zn at 3.19 Å", "from_the_defect_Å": 1.77, "in_the_perfect_film": "O at 2.05, 2.07, 2.24, 2.29, 2.34 and 2.56 Å; nearest metal Ga at 3.21 Å", "moved_from_there_Å": 0.25, "initial-state_shift_in_r²SCAN_eV": 0.0, "of_which_the_change_from_the_perfect_film_eV": -0.54, "shift_with_the_hole_eV": {"r²SCAN": -0.21, "LAK": -0.22, "HSE06": -0.24}}, {"line": "Ga 2p of atom 43", "is": "a metal with a share of the trapped electrons", "neighbours": "O at 1.86, 1.88 and 2.18 Å; nearest metal Zn at 2.44 Å", "from_the_defect_Å": 1.67, "in_the_perfect_film": "O at 1.81, 1.84, 1.88 and 1.92 Å; nearest metal Zn at 3.07 Å", "moved_from_there_Å": 0.46, "s_electrons_gained_in_r²SCAN": 0.14, "initial-state_shift_in_r²SCAN_eV": -0.41, "of_which_the_change_from_the_perfect_film_eV": -0.29, "shift_with_the_hole_eV": {"r²SCAN": -0.91, "LAK": -0.93, "HSE06": -0.98}}, {"line": "Zn 2p of atom 51", "is": "a metal with a share of the trapped electrons", "neighbours": "O at 1.97, 2.03 and 2.18 Å; nearest metal Ga at 2.44 Å", "from_the_defect_Å": 1.89, "in_the_perfect_film": "O at 1.94, 1.99, 2.02 and 2.06 Å; nearest metal Zn at 3.07 Å", "moved_from_there_Å": 0.23, "s_electrons_gained_in_r²SCAN": 0.09, "initial-state_shift_in_r²SCAN_eV": 0.18, "of_which_the_change_from_the_perfect_film_eV": 0.19, "shift_with_the_hole_eV": {"r²SCAN": -0.42, "LAK": -0.48, "HSE06": -0.49}}], "other_atoms_within_4_Å": {"columns": "the atom (and its neighbours), its distance from the defect in Å, its initial-state shift in r²SCAN, and the change in that from the perfect film, in eV", "rows": ["O 118 (InGaZn, was InGaZn2) 2.41 -0.78 0.13", "In 8 (5 O and 1 H, was 5 O) 2.44 0.49 -0.02", "O 149 (InGaZn) 2.47 0.36 0.06", "Zn 69 (4 O, was 5 O) 2.49 0.14 0.29", "O 107 (InGa2Zn) 2.71 0.14 -0.21", "O 142 (Ga2Zn) 2.84 -0.01 -0.18", "O 99 (InGaZn) 2.86 -0.65 -0.42", "O 88 (In2GaZn) 3.03 -0.08 -0.39", "O 97 (InGaZn) 3.03 -0.66 -0.37", "Ga 31 (4 O) 3.18 -0.43 -0.15", "O 136 (Ga2Zn) 3.24 -0.46 -0.32", "O 143 (In2Zn) 3.28 -0.48 -0.04", "O 154 (InGa2) 3.38 0.01 -0.05", "O 77 (In3Zn) 3.47 -0.13 0.04", "In 3 (6 O) 3.63 -0.44 -0.06", "In 13 (6 O) 3.69 -0.17 -0.42", "O 121 (In2GaZn) 3.70 0.65 -0.04", "O 130 (Ga3) 3.71 0.38 -0.13", "In 17 (4 O, was 5 O) 3.78 -0.08 0.06", "O 123 (InGaZn2) 3.78 -0.33 -0.30", "Zn 71 (4 O) 3.79 0.02 -0.12", "In 2 (5 O) 3.80 0.27 -0.29", "Ga 46 (5 O) 3.96 -0.62 -0.02"]}, "initial-state_shifts_in_r²SCAN_of_the_cell's_95_O": {"mean_change_from_the_perfect_film_of_the_15_within_4_Å_eV": -0.21, "greatest_eV": {"here": 1.11, "at_the_same_sites_in_the_perfect_film": 1.07}, "number_over_+0.8_eV": {"here": 1, "at_the_same_sites_in_the_perfect_film": 1}}, "rough_addition_to_the_shifts_beside_the_defect_if_it_were_alone,_with_no_background_or_free_carriers,_as_a_point_charge_in_the_film's_calculated_static_permittivity_eV": -0.2, "mean_seconds_for_one_hole_on_16_vCPUs,_with_the_last_two_starting_from_r²SCAN's_orbitals": {"the start in PBEsol": 228, "r²SCAN": 363, "LAK": 458, "HSE06": 2545}, "run_times": ["r²SCAN ground state, with core levels and field gradients, in VASP, 2 runs (168 atoms): 686 to 847 s each on 16 vCPUs (AMD EPYC, Intel Xeon).", "single points with a core hole in r²SCAN, then LAK, then HSE06, in VASP, 4 runs (168 atoms): 3,529 to 3,721 s each on 16 vCPUs (AMD EPYC, Intel Xeon).", "LAK ground state, with core levels and field gradients, in VASP (168 atoms): 830 s on 16 vCPUs (Intel Xeon).", "HSE06 ground state, with core levels and field gradients, in VASP (168 atoms): 2,606 s on 16 vCPUs (Intel Xeon)."]}